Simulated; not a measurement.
{"material": "CaPtCd", "space_group": "Pnma (62)", "method": "Plane-wave PAW DFT in our DFT code, on a perfect, fully ordered crystal, which may really be disordered, or stable only at another pressure or temperature. The main method, r²SCAN, relaxed it at 0 K within its space group, and searched its primitive cell for a lower electronic or magnetic state. Its Fermi surface is in r²SCAN, PBEsol, LAK (the meta-GGA of Lebeda, Aschebrock and Kümmel), HSE06 and r²SCAN with spin–orbit coupling, all from that structure and any moments, with no further search. Spin–orbit coupling is left out unless it's named. The interpolated bands were cut into sheets at a row of energies, for a thermal mean at 295 K, and Chambers's formula was summed over the electrons' semiclassical orbits on them, without magnetic breakdown. Except in any section on phonons, the scattering isn't calculated. Every state is assumed to have either the same mean free path λ or the same relaxation time, whose size then cancels from the weak-field Hall coefficient. In r²SCAN, PBEsol, LAK, HSE06 and r²SCAN with spin–orbit coupling the sheets are the program's coarser ones, since the run with the usual ones failed. The Hall tensors for assumed scattering in r²SCAN, PBEsol, LAK, HSE06 and r²SCAN with spin–orbit coupling, at 295 K, and any bands' parts of them, come instead from further runs, in which our own code summed the weak-field limit of Chambers's formula over the sheets' triangles, with no orbits. Those sheets were cut at the usual accuracy, though in r²SCAN, PBEsol and HSE06 without the program's optional refinement.", "definitions": "The Hall tensor R is that of E = (R B) × J, and is negative for electrons. Its mean is a third of its trace. The Hall density is 1/|eR|, from that mean, and counts the carriers only for a single round pocket. ρλ is the resistivity times an equal path, and its mean is that of the mean conductivity. The Hall mobility is the size of the mean R over the mean resistivity, so in an anisotropic metal it mixes directions. It's left out where the anisotropy is extreme, or puts it above the mobility for every choice of axes. The ballistic conductance is per area of the named plane. x lies along a, y in the plane of a and b, and z at right angles to both.", "tests": "Our tests, as shares of a Hall tensor's largest component (or of 0.5e-10 m³/C, if that is more), for assumed scattering: in the main method, finer meshes and sheets moved about 4,000 metals' tensors at 0 K by a median 0.3%, about one in 100 by over 10%, and the worst by 56%. Our own sum over the triangles stands in for the orbits where the usual sheets failed, where ρλ differs over tenfold between directions, or where the tensors at 0 and 295 K lie very far apart. In PBEsol, VASP with BoltzTraP2 repeated 131 cells of up to 8 atoms within a median 2.5% for equal paths and 5% for equal times, though a tenth were over about 20% off, and the worst 73%. The finer settings moved the mean transverse magnetoresistance at 100 T nm by a median 0.3% of itself and up to 20%, where it's over 0.001%. HSE06's k-mesh is twice as coarse as the others', and neither it nor the phonons' meshes were tested.", "lab_check": "Our Hall coefficients missed their lab check, which was fixed beforehand for equal paths. In 15 nonmagnetic compounds at room temperature, two of them silicides and none an aluminide, the main method's differed from the measured ones by a median 59%, with one sign wrong, and 5 of 14 elements' signs were wrong too. For equal times the compounds' differed by 57%, with no sign wrong. With the phonons' own scattering they differed by 39%, with no sign wrong, in the 14 that gave a value. Most of the measurements are of films or were read off figures, and three doubtful ones were left out. Other studies of three of our worst misses, which we looked for only afterwards, differ from those used by up to tenfold and lie nearer to ours, so these figures may overstate our errors up to twofold.", "series": ["Crystals in Pnma with 4 Ca, 4 Cd and 4 X in the primitive cell: Hall coefficients", "Crystals in Pnma with 4 Ca, 4 Pt and 4 X in the primitive cell: Hall coefficients"], "doubts": ["Some of these results are doubtful; see the notes after them."], "with_the_phonons'_scattering": "Its phonons weren't calculated, so its stability is unchecked too.", "Hall_coefficient_at_295_K_for_assumed_scattering_1e-10_m3_C": {"r²SCAN": {"equal_mean_free_paths": {"field along a": 0.418, "field along b": -3.55, "field along c": -1.45, "mean": -1.53}, "equal_relaxation_times": {"field along a": 0.922, "field along b": -1.64, "field along c": -0.229, "mean": -0.314}}, "PBEsol": {"equal_mean_free_paths": {"field along a": 0.455, "field along b": -3.18, "field along c": -1.43, "mean": -1.39}, "equal_relaxation_times": {"field along a": 0.737, "field along b": -1.35, "field along c": -0.325, "mean": -0.314}}, "LAK": {"equal_mean_free_paths": {"field along a": 0.226, "field along b": -3.15, "field along c": -1.36, "mean": -1.43}, "equal_relaxation_times": {"field along a": 0.811, "field along b": -1.5, "field along c": -0.201, "mean": -0.298}}, "HSE06": {"equal_mean_free_paths": {"field along a": 0.285, "field along b": -3.39, "field along c": -1.36, "mean": -1.49}, "equal_relaxation_times": {"field along a": 0.832, "field along b": -1.48, "field along c": -0.166, "mean": -0.27}}, "r²SCAN with spin–orbit coupling": {"equal_mean_free_paths": {"field along a": 0.158, "field along b": -3.25, "field along c": 0.002, "mean": -1.03}, "equal_relaxation_times": {"field along a": 0.54, "field along b": -1.97, "field along c": 0.813, "mean": -0.205}}}, "its_mean_for_equal_paths": {"sign": "All 5 methods with a value have it negative, though they share that assumption.", "range_across_methods_1e-10_m3_C": 0.5, "as_percent_of_their_mean_size": 36.0}, "from_that_mean": {"r²SCAN": {"sign": "as of electrons", "Hall_density_1e22_per_cm3": 4.09, "Hall_density_per_atom": 0.903, "Hall_mobility_for_each_nm_of_path_cm2_V_s": 0.87}, "PBEsol": {"sign": "as of electrons", "Hall_density_1e22_per_cm3": 4.5, "Hall_density_per_atom": 0.994, "Hall_mobility_for_each_nm_of_path_cm2_V_s": 0.795}, "LAK": {"sign": "as of electrons", "Hall_density_1e22_per_cm3": 4.38, "Hall_density_per_atom": 0.967, "Hall_mobility_for_each_nm_of_path_cm2_V_s": 0.804}, "HSE06": {"sign": "as of electrons", "Hall_density_1e22_per_cm3": 4.19, "Hall_density_per_atom": 0.925, "Hall_mobility_for_each_nm_of_path_cm2_V_s": 0.887}, "r²SCAN with spin–orbit coupling": {"sign": "as of electrons", "Hall_density_1e22_per_cm3": 6.05, "Hall_density_per_atom": 1.34, "Hall_mobility_for_each_nm_of_path_cm2_V_s": 0.54}}, "by_band_in_r²SCAN_for_equal_paths": {"about": "The bands near the Fermi level, upwards in energy, but for those with next to no part. Two that a screw axis sticks together on a face of the zone count as one.", "bands": [{"percent_of_the_conductivity": 47.8, "part_of_the_mean_Hall_coefficient_1e-10_m3_C": 2.76}, {"percent_of_the_conductivity": 46.6, "part_of_the_mean_Hall_coefficient_1e-10_m3_C": -2.54}, {"percent_of_the_conductivity": 5.7, "part_of_the_mean_Hall_coefficient_1e-10_m3_C": -1.74}]}, "magnetoresistance": {"about": "The rise of the resistivity in a field, in % and to no finer than 0.001, for equal paths. It depends only on the field times the path. A mean is over fields and currents along x, y and z. These values have no lab check.", "transverse_mean": {"r²SCAN": {"100 T nm": 2.8, "1000 T nm": 52.0}, "PBEsol": {"100 T nm": 2.9, "1000 T nm": 53.0}, "LAK": {"100 T nm": 2.9, "1000 T nm": 52.0}, "HSE06": {"100 T nm": 2.9, "1000 T nm": 54.0}, "r²SCAN with spin–orbit coupling": {"100 T nm": 3.6, "1000 T nm": 69.0}}, "longitudinal_mean": {"r²SCAN": {"100 T nm": 1.4, "1000 T nm": 20.0}, "PBEsol": {"100 T nm": 1.4, "1000 T nm": 20.0}, "LAK": {"100 T nm": 1.4, "1000 T nm": 20.0}, "HSE06": {"100 T nm": 1.4, "1000 T nm": 21.0}, "r²SCAN with spin–orbit coupling": {"100 T nm": 0.9, "1000 T nm": 13.0}}, "in_r²SCAN_at_100_T_nm": {"field along x": {"current along x": 1.3, "current along y": 2.3, "current along z": 4.0}, "field along y": {"current along x": 1.9, "current along y": 1.4, "current along z": 3.7}, "field along z": {"current along x": 2.1, "current along y": 2.9, "current along z": 1.5}}}, "Fermi_surface": {"r²SCAN": {"rho_lambda_1e-16_ohm_m2": {"along a": 19.5, "along b": 17.1, "along c": 16.4, "mean": 17.6}, "mean_speed_1e5_m_s": 7.22, "ballistic_conductance_1e15_S_m2": {"(001)": 0.435, "(100)": 0.386, "(010)": 0.398, "(110)": 0.427, "(101)": 0.4, "(011)": 0.429, "(111)": 0.438}}, "PBEsol": {"rho_lambda_1e-16_ohm_m2": {"along a": 19.2, "along b": 16.8, "along c": 16.6, "mean": 17.4}, "mean_speed_1e5_m_s": 6.87, "ballistic_conductance_1e15_S_m2": {"(001)": 0.433, "(100)": 0.391, "(010)": 0.403, "(110)": 0.433, "(101)": 0.402, "(011)": 0.432, "(111)": 0.443}}, "LAK": {"rho_lambda_1e-16_ohm_m2": {"along a": 19.8, "along b": 17.1, "along c": 16.7, "mean": 17.7}, "mean_speed_1e5_m_s": 7.29, "ballistic_conductance_1e15_S_m2": {"(001)": 0.429, "(100)": 0.382, "(010)": 0.396, "(110)": 0.425, "(101)": 0.394, "(011)": 0.425, "(111)": 0.435}}, "HSE06": {"rho_lambda_1e-16_ohm_m2": {"along a": 18.4, "along b": 16.4, "along c": 15.7, "mean": 16.8}, "mean_speed_1e5_m_s": 8.3, "ballistic_conductance_1e15_S_m2": {"(001)": 0.454, "(100)": 0.408, "(010)": 0.411, "(110)": 0.447, "(101)": 0.421, "(011)": 0.447, "(111)": 0.458}}, "r²SCAN with spin–orbit coupling": {"rho_lambda_1e-16_ohm_m2": {"along a": 20.4, "along b": 18.2, "along c": 18.8, "mean": 19.1}, "mean_speed_1e5_m_s": 6.61, "ballistic_conductance_1e15_S_m2": {"(001)": 0.384, "(100)": 0.363, "(010)": 0.37, "(110)": 0.4, "(101)": 0.368, "(011)": 0.393, "(111)": 0.406}}}, "at_0_K": {"Hall_coefficient_1e-10_m3_C": {"r²SCAN": {"equal_mean_free_paths": {"field along a": 0.763, "field along b": -3.43, "field along c": -1.46, "mean": -1.37}, "equal_relaxation_times": {"field along a": 1.14, "field along b": -1.67, "field along c": -0.227, "mean": -0.253}}}, "largest_change_of_a_component_with_finer_meshes_and_sheets_in_r²SCAN": {"equal_mean_free_paths": {"1e-10_m3_C": 0.027, "percent_of_the_largest_component": 0.8}, "equal_relaxation_times": {"1e-10_m3_C": 0.018, "percent_of_the_largest_component": 1.1}}}, "copper_calculated_likewise": {"Hall_coefficient_at_295_K_1e-10_m3_C": {"with_the_phonons'_scattering": {"r²SCAN": -0.399, "PBEsol": -0.389, "RPBE": -0.477}, "equal_mean_free_paths": {"r²SCAN": -0.357, "PBEsol": -0.358, "LAK": -0.35, "HSE06": -0.375}, "equal_relaxation_times": {"r²SCAN": -0.452, "PBEsol": -0.453, "LAK": -0.444, "HSE06": -0.472}}, "transverse_magnetoresistance_at_100_T_nm_percent": {"r²SCAN": 0.027, "PBEsol": 0.027, "LAK": 0.027, "HSE06": 0.028}}, "structure_in_r²SCAN": {"conventional_cell": {"lengths_A": [7.2573, 4.2846, 8.5229], "angles_deg": [90.0, 90.0, 90.0]}, "primitive_vectors_A": [[7.2573, 0.0, 0.0], [0.0, 4.2846, 0.0], [0.0, 0.0, 8.5229]], "fractional_sites": [["Ca", 0.0348, 0.25, 0.1772], ["Ca", 0.4652, 0.75, 0.6772], ["Ca", 0.9652, 0.75, 0.8228], ["Ca", 0.5348, 0.25, 0.3228], ["Pt", 0.2588, 0.25, 0.8722], ["Pt", 0.2412, 0.75, 0.3722], ["Pt", 0.7412, 0.75, 0.1278], ["Pt", 0.7588, 0.25, 0.6278], ["Cd", 0.1421, 0.25, 0.5637], ["Cd", 0.3579, 0.75, 0.0637], ["Cd", 0.8579, 0.75, 0.4363], ["Cd", 0.6421, 0.25, 0.9363]]}, "notes_on_the_results": {"doubts": ["In r²SCAN its bands' parts of the mean Hall coefficient for equal paths nearly cancel, so unequal scattering could change even its sign."]}, "run_times": ["r²SCAN relaxation of the crystal, with a search for lower electronic states, in our DFT code (12 atoms): 845 s on 32 vCPUs (Intel Xeon).", "r²SCAN Fermi sheets at 295 K, with their orbits in a magnetic field, in our DFT code, in which at least one calculation stopped for want of memory: 309 s on 16 vCPUs (Intel Xeon).", "r²SCAN Fermi sheets at 295 K, with their orbits in a magnetic field, in our DFT code (12 atoms): 226 s on 16 vCPUs (Intel Xeon).", "r²SCAN Fermi sheets at 0 K, with their orbits in a magnetic field, in our DFT code, 2 runs (12 atoms): 68 to 258 s each on 16 vCPUs (AMD EPYC, Intel Xeon).", "PBEsol Fermi sheets at 295 K, with their orbits in a magnetic field, in our DFT code, in which at least one calculation stopped for want of memory: 137 s on 16 vCPUs (AMD EPYC).", "PBEsol Fermi sheets at 295 K, with their orbits in a magnetic field, in our DFT code (12 atoms): 94 s on 16 vCPUs (Intel Xeon).", "LAK Fermi sheets at 295 K, with their orbits in a magnetic field, in our DFT code, in which at least one calculation stopped for want of memory: 212 s on 16 vCPUs (Intel Xeon).", "LAK Fermi sheets at 295 K, with their orbits in a magnetic field, in our DFT code (12 atoms): 112 s on 16 vCPUs (AMD EPYC).", "HSE06 Fermi sheets at 295 K, with their orbits in a magnetic field, in our DFT code, in which at least one calculation stopped for want of memory: 282 s on 16 vCPUs (Intel Xeon).", "HSE06 Fermi sheets at 295 K, with their orbits in a magnetic field, in our DFT code (12 atoms): 127 s on 16 vCPUs (AMD EPYC).", "r²SCAN with spin–orbit coupling Fermi sheets at 295 K, with their orbits in a magnetic field, in our DFT code, in which at least one calculation stopped for want of memory: 428 s on 16 vCPUs (AMD EPYC).", "r²SCAN with spin–orbit coupling Fermi sheets at 295 K, with their orbits in a magnetic field, in our DFT code (12 atoms): 239 s on 16 vCPUs (Intel Xeon).", "r²SCAN Fermi sheets at 295 K, for the sum over their triangles, in our DFT code (12 atoms): 115 s on 16 vCPUs (Intel Xeon).", "PBEsol Fermi sheets at 295 K, for the sum over their triangles, in our DFT code (12 atoms): 87 s on 16 vCPUs (Intel Xeon).", "LAK Fermi sheets at 295 K, for the sum over their triangles, in our DFT code, 2 runs (12 atoms): 89 to 943 s each on 16 vCPUs (Intel Xeon).", "HSE06 Fermi sheets at 295 K, for the sum over their triangles, in our DFT code (12 atoms): 100 s on 16 vCPUs (AMD EPYC).", "r²SCAN with spin–orbit coupling Fermi sheets at 295 K, for the sum over their triangles, in our DFT code, 2 runs (12 atoms): 298 to 2,034 s each on 16 vCPUs (AMD EPYC)."]}